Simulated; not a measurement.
{"kind": "the pinning of a ferroelectric domain wall by a point defect", "material": "AlN", "phase": "wurtzite (P6₃mc), whose non-polar parent has flat hexagonal layers. That phase is assumed, and needn't be the stable one, nor switch in practice", "condition": "a bulk crystal strained across its polar axis, by +4% in both directions, with c relaxed, as in a film", "wall": "180° wall on (10-10), the zigzag inversion boundary IDB*", "defect": "Hf in place of Al, with a charge of +1", "site": "at (0.333, 0.667, 0) of the non-polar parent's cell", "method": "Plane-wave PAW DFT at 0 K, with no applied field and no zero-point energy, in our DFT code, whose builds are named with the runs below. The main method is r²SCAN+rVV10, on whose forces the structures were relaxed. The periodic cell has 216 sites and two walls, and is 25 Å long. Its vectors are held at the clean cell's, midway through a step. The defect repeats every 9.7 Å along the wall, one to 94 Å², and every energy is for that area. A uniform background balances its charge, with no correction. Its images make a charged sheet, whose field can attract a wall that is more polarisable than a domain. One wall was put at 4 places, 2.8 Å apart. At each, the defect began on its own site, wherever the switching had carried that, and its diffusion wasn't searched. Deep in a domain the defect lies 7.5 Å or more from either wall. Each time DFT relaxed it, the learned potential PET-MAD then relaxed 11 shaken copies, and DFT tried the lowest other forms that it found, and those from the wall's other places, if any. A wall's stated distance leaves out any slide or lean of under a fifth of a step. At its lowest place, the host's moves and any empty site count from a clean cell whose wall lies only about there, which can shift them by 0.1 Å or more. A climbing elastic band joins each place to the next. It began on the clean wall's path, and on another too where PET-MAD found a lower one from other orders of the moving rows. The wall was held flat, so that all the rows of atoms in one plane reverse together, and PET-MAD proposed the band's steps. A wall that moves row by row meets lower barriers. The values in r²SCAN, PBEsol, LDA and HSE06 are single points on the main method's structures, stretched to each one's own lattice, which tend to agree better than separate relaxations would. Our DFT code's energies are on a shifted 2×2×1 k-mesh, at a cutoff of 540 eV (510 in HSE06). Its search for lower electronic states was on for each of those points, which were closed shells, without spin.", "numerical_checks": "For 55 cases in AlN, GaN and ZnO, a cell of 1.5 or 2 times the area, with longer columns, changed 54 bindings by 0.012 eV on average (7% of their mean size, and 0.15 eV at most, though some under 0.04 eV rose by half or more), and one by 0.22 eV, or 46% (GaN's N vacancy with a charge of +3, which took another form in the wider cell). But the barrier through the defect, less the clean wall's, fell in 46 of the 47 that have one, on average by about 100% of its mean size, and in nine enough to change its sign. For three defects in PbTiO₃, at 2.25 times the area, those two changes were 27% and 87%. For six at HfO₂'s Pbca wall, at twice the area, they were 7% and 104%, and for a charged vacancy the second changed sign. At another of HfO₂'s (010) walls three bindings fell by 8 to 38%, most for a charged vacancy that had held the wall partway through a step. So barriers, and such bindings, hold only for the cell that is named. Other walls of fluorites, and the niobates, hadn't been compared so. In 16 cases VASP's bindings on the same structures differed by 4% on average. Three times as many shaken copies changed none of 15 defects in AlN, HfO₂ and PbTiO₃ by over 1 meV, but shakes can miss a lower form altogether. Only fluorites can have had such starts, and the method says if they did. ", "series": ["The 180° wall on (10-10), the zigzag inversion boundary IDB*, in AlN, a bulk crystal strained across its polar axis, by +4% in both directions, with c relaxed, as in a film, with a defect at (0.333, 0.667, 0) of the non-polar parent's cell, in a supercell of 216 sites, changing the defect", "The 180° wall on (10-10), the zigzag inversion boundary IDB*, in AlN, with Hf in place of Al, with a charge of +1, at (0.333, 0.667, 0) of the non-polar parent's cell, changing the biaxial strain"], "lab_check": "No measured barrier or binding energy was found, nor any directly measured wall energy, so those are unchecked. The main method met five of six marks on walls' structure and gap, which were set beforehand. At GaN's (10-10) wall one domain's Ga layers lie 7.5 pm along c from the other's N layers, against a measured 8 ± 1 (7% less), and the wall expands by 4.7 pm, against 0 ± 4, which is the miss (1.7% of the planes' spacing; Labat et al., doi:10.1021/acsnano.5b03857). That plane is lower than (11-20), as is seen. The gap there is unchanged within 0.4%, where luminescence suggests a fall of 0.55% (arXiv:1607.04036). That met its mark only barely, so small changes of a gap shouldn't be trusted. In GaN with 31% Sc, the steps between facing columns are 2% larger for the metals, and 15% smaller for N, than those imaged in a film that its authors modelled at that share (arXiv:2312.08645).", "frame": "The wall lies in the xy plane, with the domain A above it and B below, and a step moves it upwards, so that B grows. From the non-polar parent, A's cations are shifted against its anions towards +x, and B's towards −x, and at a 90° wall both towards +z as well. A row is a line of atoms along x.", "meanings": "The binding energy is how far the lowest of the wall's places lies below the defect deep in the domain that it prefers. It's about zero or negative for a defect that repels the wall. The highest climb is the largest rise from any place to a later one as the wall passes, where steps beyond those calculated are taken to have the clean barrier.", "binding_energy_eV": {"r²SCAN+rVV10": 0.114, "r²SCAN": 0.109, "PBEsol": 0.116, "LDA": 0.122, "HSE06": 0.123}, "energy_deep_in_B_less_that_deep_in_A_eV": {"r²SCAN+rVV10": 0.0, "r²SCAN": 0.0, "PBEsol": 0.0, "LDA": 0.0, "HSE06": 0.0}, "clean_wall's_barrier_eV": {"r²SCAN+rVV10": 2.007, "r²SCAN": 2.039, "PBEsol": 1.765, "LDA": 1.817, "HSE06": 1.975}, "barrier_of_the_step_through_the_defect_upwards_and_downwards_eV": {"r²SCAN+rVV10": [1.828, 1.748], "r²SCAN": [1.855, 1.78], "PBEsol": [1.593, 1.52], "LDA": [1.645, 1.564], "HSE06": [1.792, 1.708]}, "highest_climb_to_pass_the_defect_upwards_and_downwards_eV": {"r²SCAN+rVV10": [2.154, 2.121], "r²SCAN": [2.181, 2.148], "PBEsol": [1.907, 1.881], "LDA": [1.966, 1.939], "HSE06": [2.127, 2.097]}, "agreement": "The methods agree on the sign of the defect's binding energy to the wall, and span 11% of the largest value. The methods agree on the sign of the barrier of the step through the defect, as the mean of its two directions, less the clean wall's, and span 8% of the largest value. The methods agree on the sign of the highest climb to pass the defect, in the harder direction, less the clean wall's barrier, and span 8% of the largest value.", "as_the_wall_passes": {"states": ["defect deep in A", "wall 3.7 Å below the defect", "top of band 1", "wall 0.9 Å below the defect", "top of band 2", "wall 1.9 Å above the defect", "top of band 3", "wall 4.7 Å above the defect", "defect deep in B"], "energies_eV": {"r²SCAN+rVV10": [0.0, 0.014, 1.988, -0.114, 1.714, -0.034, 2.04, -0.006, 0.0], "r²SCAN": [0.0, 0.014, 2.021, -0.109, 1.746, -0.034, 2.072, -0.006, 0.0], "PBEsol": [0.0, 0.014, 1.741, -0.116, 1.478, -0.043, 1.791, -0.005, 0.0], "LDA": [0.0, 0.014, 1.793, -0.122, 1.523, -0.042, 1.844, -0.005, 0.0], "HSE06": [0.0, 0.014, 1.95, -0.123, 1.669, -0.039, 2.004, -0.006, 0.0]}}, "in_r²SCAN+rVV10": {"clean_wall_energy_mJ_per_m2": 208, "single_domain": {"lattice_Å": {"a": 3.228, "c": 4.846}, "tensile_stress_GPa": {"a": 16.4, "c": 0.0}, "change_of_polarisation_as_the_wall_passes_by_Berry_phases_µC_per_cm2": 232.2}, "deep_in_A": {"Hf in place of Al": {"distances_to_the_nearest_counter_ions_Å": [2.05, 2.05, 2.06, 2.07, 2.69], "Bader_charge": 2.37}, "furthest_move_of_a_host_atom": "N, by 0.16 Å"}, "deep_in_B": {"Hf in place of Al": {"distances_to_the_nearest_counter_ions_Å": [2.05, 2.06, 2.06, 2.07, 2.69], "Bader_charge": 2.37}, "furthest_move_of_a_host_atom": "N, by 0.16 Å"}, "at_the_lowest_of_the_wall's_places": {"Hf in place of Al": {"distances_to_the_nearest_counter_ions_Å": [2.05, 2.05, 2.06, 2.12, 2.55], "Bader_charge": 2.38}, "furthest_move_of_a_host_atom": "N, by 0.16 Å"}}, "from_the_last_filled_level_to_the_first_empty_one_on_the_k-mesh_deep_in_A_deep_in_B_and_at_the_lowest_place_eV": {"about": "The charged sheet bends the bands across this cell, which can narrow these by 1 eV or more, and in a squat cell its images can widen them. So they're neither the crystal's gap nor a lone defect's level.", "r²SCAN+rVV10": [4.28, 4.27, 4.01], "HSE06": [5.15, 5.14, 4.87], "with_the_walls_and_no_defect": {"r²SCAN+rVV10": 4.79, "HSE06": 5.54}}, "structure_in_r²SCAN+rVV10": {"about": "The atoms within 3.9 Å of the defect at the lowest of the wall's places, in Å from it.", "atoms": ["Hf 0.000 0.000 0.000", "N -0.327 1.749 1.028", "N -0.327 -1.749 1.028", "N 0.124 0.000 -2.060", "N 2.118 0.000 0.012", "N -2.549 0.000 0.018", "Al 2.077 0.000 -1.966", "Al -2.243 1.692 0.993", "Al -2.243 -1.692 0.993", "Al 2.672 1.623 0.947", "Al 2.672 -1.623 0.947", "Al 0.231 -3.279 0.033", "Al 0.230 3.279 0.033", "Al 0.241 -1.647 2.877", "Al 0.241 1.647 2.877", "Al -0.389 -1.653 -2.897", "Al -0.389 1.653 -2.897", "Al -2.780 0.000 -1.966", "N 0.127 -3.222 -1.903", "N 0.127 3.222 -1.903", "N -0.285 0.000 3.738", "N 2.160 3.227 0.027", "N 2.161 -3.227 0.027", "N 2.143 1.617 2.807", "N 2.143 -1.617 2.807"]}, "run_times": ["r²SCAN+rVV10 relaxation of the unit cell in our DFT code, with starts or steps proposed by the learned potential PET-MAD, and its Berry phases, 2 runs (4 atoms): 26 to 50 s each on 8 vCPUs (AMD EPYC).", "r²SCAN+rVV10 relaxations and elastic bands of a clean wall in our DFT code, with starts or steps proposed by the learned potential PET-MAD (36 atoms): 492 s on 8 vCPUs (AMD EPYC).", "r²SCAN+rVV10 single points in our DFT code, with a search for lower electronic states (36 atoms): 27 s on 8 vCPUs (AMD EPYC).", "r²SCAN+rVV10 relaxations and elastic bands of the clean wall in the defect's cell, in our DFT code, with starts or steps proposed by the learned potential PET-MAD (216 atoms): 2,561 s on 16 vCPUs (AMD EPYC).", "r²SCAN+rVV10 relaxations of the defect with the wall at one place, in our DFT code, with starts or steps proposed by the learned potential PET-MAD, 6 runs (216 atoms): 124 to 691 s each on 16 vCPUs (AMD EPYC, Intel Xeon).", "r²SCAN+rVV10 relaxations in our DFT code, where the defect's forms at the wall's places differed, from each other's: 12 s on 16 vCPUs (Intel Xeon).", "r²SCAN+rVV10 elastic bands of one step of the wall, in our DFT code, with starts or steps proposed by the learned potential PET-MAD, 3 runs (216 atoms): 760 to 1,835 s each on 16 vCPUs (AMD EPYC, Intel Xeon).", "r²SCAN+rVV10 single points in our DFT code, with a search for lower electronic states, 2 runs (216 atoms): 228 to 1,246 s each on 16 vCPUs (AMD EPYC 9755, Intel Xeon).", "r²SCAN relaxation of the unit cell in our DFT code, with starts or steps proposed by the learned potential PET-MAD, and its Berry phases, 2 runs (4 atoms): 22 to 28 s each on 8 vCPUs (AMD EPYC).", "r²SCAN single points in our DFT code, with a search for lower electronic states, 2 runs (216 atoms): 159 to 1,067 s each on 16 vCPUs (AMD EPYC, Intel Xeon 6975P-C).", "PBEsol relaxation of the unit cell in our DFT code, with starts or steps proposed by the learned potential PET-MAD, and its Berry phases, 2 runs (4 atoms): 20 to 32 s each on 8 vCPUs (AMD EPYC).", "PBEsol single points in our DFT code, with a search for lower electronic states, 2 runs (216 atoms): 336 to 376 s each on 16 vCPUs (AMD EPYC 9755, Intel Xeon).", "LDA relaxation of the unit cell in our DFT code, with starts or steps proposed by the learned potential PET-MAD, and its Berry phases, 2 runs (4 atoms): 17 to 19 s each on 8 vCPUs (AMD EPYC).", "LDA single points in our DFT code, with a search for lower electronic states, 2 runs (216 atoms): 164 to 212 s each on 16 vCPUs (AMD EPYC, Intel Xeon).", "HSE06 relaxation of the unit cell in our DFT code, with starts or steps proposed by the learned potential PET-MAD, 2 runs (4 atoms): 19 to 23 s each on 8 vCPUs (AMD EPYC).", "HSE06 single points in our DFT code, with a search for lower electronic states (216 atoms): 3,242 s on 16 vCPUs (Intel Xeon 6975P-C).", "HSE06 single points in our DFT code, with a search for lower electronic states (216 atoms): 113 s on one H100."]}